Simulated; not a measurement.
{"formula": "Sc4CoRu2Sn", "space_group": "R-3m", "property": "orbital make-up of the electronic states", "method": {"name": "r²SCAN, with Löwdin's projections of the states", "program": "our DFT code", "known_error": "In our tests on 61 crystals, our DFT code and VASP agreed within 0.05 eV on a centre and 1 point on a share nine times in ten, but another choice of orbitals often changes a share by 10 to 60% of itself, and typically moves a centre by 0.1 eV, or by 0.3 for an early metal's d and 0.7 for a metal's p."}, "notes": ["Our DFT code projects the states on free atoms' orbitals, made orthogonal by Löwdin's method, and our own script averages over energy, so counts and shares are approximate.", "A shell's centre is the mean energy of the middle 80% of its filled states, over all its element's atoms, and its marks are the means around their 10% and 90% points. Its count includes its share of the bonds, so a formally empty shell has one too.", "Energies are from the Fermi level, and states are counted down to −12 eV, or −17 for Sc 3d, Sn 5s and Sn 5p. A shell may have gaps between its marks, so its centre is a mean and needn't be a level. Weight in a distant band can pull a mark far out, and the centre too.", "Densities of states are of both spins, and are converged to about 5%, except beside narrow peaks and in dips. Those at the Fermi level are averaged over about 0.1 eV, so beside a steep edge they take in its tail.", "The rest of the states lies in shells that aren't named, such as most elements' outer s, or in no orbital, as between the atoms. Most metals' empty p shells aren't projected on, so their neighbours' counts and shares take in part of that weight.", "The d shell of Sc is wide enough to take in part of the neighbours' states, so its weight in the filled states and at the Fermi level can be too high.", "These states are calculated without spin–orbit coupling, which would split Sn 5p.", "The remaining notes are on the crystal's structure and ground state.", "r²SCAN puts the magnetic metals Cr, Fe and Co too low in energy beside many of their compounds, so one that has been made can seem unstable, most of all where that element is among its competing phases.", "r²SCAN can give a metal moments that are too large, or that the real one lacks, and can choose the wrong order."], "values": {"filled_shells": {"Sc 3d": {"electrons_per_atom": 1.9, "centre_eV": -1.97, "lower_mark_eV": -3.8, "upper_mark_eV": -0.5}, "Co 3d": {"electrons_per_atom": 7.8, "centre_eV": -1.95, "lower_mark_eV": -3.2, "upper_mark_eV": -1.0}, "Ru 4d": {"electrons_per_atom": 7.5, "centre_eV": -2.01, "lower_mark_eV": -3.3, "upper_mark_eV": -1.1}, "Sn 5s": {"electrons_per_atom": 1.4, "centre_eV": -8.16, "lower_mark_eV": -8.8, "upper_mark_eV": -4.5}, "Sn 5p": {"electrons_per_atom": 3.2, "centre_eV": -2.9, "lower_mark_eV": -4.6, "upper_mark_eV": -0.7}}, "states_at_the_fermi_level_per_eV_per_atom": 0.3, "mean_states_per_eV_per_atom_in_ranges_from_the_fermi_level": {"−1.5 to 0 eV": 0.84, "−0.3 to 0 eV": 0.35, "0 to 0.3 eV": 0.33, "0 to 1.5 eV": 0.56}, "shares_at_the_fermi_level_percent": {"Sc 3d": 48, "Ru 4d": 20, "Co 3d": 6, "Sn 5p": 4, "Sn 5s": 2, "the rest": 20}, "states_at_the_fermi_level_per_eV_per_atom_of_its_element": {"Sc 3d": 0.29, "Co 3d": 0.15, "Ru 4d": 0.25, "Sn 5s": 0.036, "Sn 5p": 0.097}}, "structure": {"cell": {"a": 4.623, "c": 22.799}, "sites": [["Sc", "6c", 0, 0, 0.1162], ["Sc", "6c", 0, 0, 0.3689], ["Co", "3a", 0, 0, 0], ["Ru", "6c", 0, 0, 0.249], ["Sn", "3b", 0, 0, 0.5]], "relaxed_in": "r²SCAN", "starting_structure": "a calculated one from the Alexandria database"}, "ground_state": {"method": "r²SCAN", "program": "our DFT code", "energy_above_hull_meV_per_atom": 46, "magnetic_order": "antiferromagnetic"}, "notes_on_the_results": {"notes": ["Within 1.5 eV of the Fermi level the density of states, per eV and atom and averaged over about 0.1 eV, is highest (1.46) at −1.15 eV. It stays above half of that from −2.63 to −0.83 eV, which reaches beyond those 1.5 eV. Within 1.5 eV of the Fermi level it is lowest (0.28) at −0.10 eV."]}, "run_times": {"this_property": ["Our DFT code, r²SCAN single point with density of states (16 atoms, 9×9×9 k-mesh, 17×17×17 k-mesh for the density of states, spin-polarised): 18 min on 16 vCPUs (AMD EPYC)."]}}